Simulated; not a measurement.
{"formula": "Sc2Ta", "space_group": "C2/m", "property": "optical response and colour of a metal", "method": {"name": "r²SCAN", "program": "dft", "known_error": "In our tests on 21 metals, its reflectance near 633 nm missed the measured one by 4 percentage points in the median, but by 19 to 28 in copper, TiN and AuAl₂, and in an earlier test by 38 in VN."}, "notes": ["The spectrum is that of independent particles, without local fields or spin–orbit coupling. The free electrons' damping isn't calculated, but taken as 0.1 eV. The transitions between bands are smeared by 0.1 eV, and their lifetimes, which would smooth peaks and dips, are left out.", "A reflectance is a flat surface's at normal incidence, and the colour is that of its mirror reflection in daylight. They and ε are means over polarisations. The film is free-standing and has that mean ε, and the sunlight is AM1.5G. The sphere is far smaller than the wavelength, and a value for a range is a mean over photon energy.", "The lowest plasmon is taken as the first energy at which ε₁ rises through zero with an ε₂ under 2, or under 5 if that zero is sharp. The strongest peak of energy loss can lie far higher. Over 8 eV ε₁ often grazes zero, so the plasmon can be many eV wide, and another zero could have counted. Its energy hasn't been tested against measurement."], "values": {"unscreened_plasma_energy_of_free_electrons_eV": 2.28, "least_unscreened_plasma_energy_over_polarisations_eV": 1.8, "polarisation_of_plasmon_and_onset": "in the direction in which the crystal conducts best", "lowest_plasmon_eV": 15.44, "interband_onset_eV": null, "reflectance_percent": {"450 nm": 56, "550 nm": 59, "633 nm": 58, "650 nm": 58}, "permittivity_at_633_nm": {"ε1": 2.2, "ε2": 29}, "interband_ε2": {"0.5 eV": 40, "0.75 eV": 37, "1 eV": 37, "1.25 eV": 31, "1.5 eV": 31, "2 eV": 28, "3 eV": 15, "5 eV": 7.3}, "colour_CIELAB": {"L*": 81, "a*": -1, "b*": 2, "C*": 3}, "sunlight_absorbed_by_an_opaque_piece_percent": 42, "daylight_through_a_10_nm_film_percent": 17, "width_of_hyperbolic_range_eV": 0.0, "absorption_of_a_small_sphere_in_water_um2_per_um3": {"400 to 700 nm": 13, "700 to 1350 nm": 3.9}, "mean_interband_ε2_from_800_to_2500_nm": 35}, "structure": {"cell": {"a": 11.611, "b": 3.066, "c": 8.637, "beta": 121.8}, "sites": [["Sc", "4i", 0.1143, 0, 0.3439], ["Sc", "4i", 0.355, 0, 0.9765], ["Ta", "4i", 0.3816, 0, 0.3372]], "relaxed_in": "r²SCAN", "starting_structure": "a calculated one from the Open Quantum Materials Database"}, "ground_state": {"method": "r²SCAN", "program": "dft", "energy_above_hull_meV_per_atom": 119, "magnetic_order": "none"}, "notes_on_the_results": {"notes": ["The free electrons' plasma energy is 2.28 eV (2.9 along b, 1.9 at 3° from c and 1.8 nearly perpendicular to the bc plane). The plasmon is given for light polarised in the direction in which the crystal conducts best. That polarisation's ε₁ first rises through zero at 0.57 eV, but with an ε₂ of 32 that is too damped to count as a plasmon. The lowest zero that is sharp, or has little loss, is the plasmon at 15.44 eV.", "Up to 8 eV, the mean ε₂ of the transitions between bands has a local peak of 4.0 at 7.7 eV. For light polarised in the direction in which the crystal conducts best, the ε₂ of the transitions between bands is already over 1 at 0.3 eV, the lowest energy that is looked at, so no onset is given. A clear window, in which it stays under 1 just above the plasmon, is looked for only where the plasmon lies under 5 eV.", "At 633 nm, depending on the polarisation, the reflectance runs from 56 to 61%, a contrast of 5 points.", "The absorption of a small sphere of it in water has no strong, clear peak between 0.5 and 5 eV, but rises to 73 μm² per μm³ by 5 eV. The sphere's plasmon needs ε₁ near −3.5 and a small ε₂.", "From 7.18 eV to 7.60 eV, ε₁ is negative for one polarisation and positive for another, and that is the widest of several such stretches. But to count as hyperbolic it has to be larger in size than ε₂ in both, and no such range is 0.05 eV wide. Within that stretch it comes nearest at 7.36 eV, where ε is −0.64 + 3.1i at 46° from a and 0.61 + 2.8i along b."]}, "run_times": {"this_property": ["r²SCAN single point with independent-particle optics (6 atoms, 480 k-points, 240-point k-mesh for the optics, 104 bands, k·p interpolation between the k-points): 76 s on 4 vCPUs (Intel Xeon)."]}}